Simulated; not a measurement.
{"subject": "A step of wet etching: the Ga–As bond of Ga(OH)₂(H₂O)–AsH₂, attacked in water by OH⁻, with 6 further water molecules", "context": "The cluster is a free molecule that stands for one site of GaAs, with no lattice to hold it. A metal starts with at most four neighbours here, fewer than it has in many solids, and so may react far more easily than its film. Its levels include its uptake of water, which is taken to be fast, so they aren't like for like with a nonmetal's. It can take up only the case's own few waters, which it shares with any second metal, so it may still have too few. The etchant is met in TMAH, KOH and ammonia baths. Clusters and etchants are crossed systematically, so this needn't be a workable etch, and one step's rate isn't a film's etch rate.", "cluster_smiles": "[OH][Ga:1]([OH])(<-[OH2])[AsH2:2]", "etchant_smiles": "[OH-:3]", "numbered_atoms": "1 is the centre, 2 leaves it, and 3 or an atom like it attacks. Protons on N, O, S and halogens are free to move, so the names are of the starting forms.", "total_charge": -1, "method": {"search": "A learned potential (OrbMol-v2), with a correction for the solvent that we fitted to DFT, searched at random for the complexes, intermediates and saddles, with protons passing directly or by way of the other molecules. It kept only paths on which the named etchant breaks the named bond, though a water may bind the centre too, and which leave the cluster's other bonds whole. So an attack by another of the molecules, on another bond or on a capping group may be faster. Most of that search ran on a quicker network that we taught to copy the potential, which then refined the lowest. A second search tried more of the waters on each metal, and other ways of sharing them and their protons, at the minima and saddles of the likelier paths, and a third did so again at those that then seemed to decide the barrier. DFT converged those that seemed clearly lower, and ωB97M-V chose among them. B3LYP-D4 binds each of a metal's ligands about 10 kJ/mol more weakly than ωB97M-V. That, and its liking for H₃O⁺, were then allowed for in choosing those forms, the paths and the side wells. All structures are closed shells, so no path by way of radicals, or of the solid's own electrons and holes, was searched.", "structures_and_vibrations": "B3LYP-D4 in PySCF, in a C-PCM continuum of water with SMD's radii (but at least 2 Å for metals), then converged the lowest candidates, followed each saddle downhill to both its ends by relaxations in short steps, and gave the vibrations, by differences of its forces. Its basis is def2-SVP on H to F, and def2-TZVP on heavier atoms without the main groups' f functions, with diffuse functions on N, chalcogens and halogens. Every structure, vibration and energy here is from DFT or beyond. ", "energies": "Final energies are single points by PySCF, in the def2-TZVPD basis with density fitting, in SMD's continuum of water at 25 °C, with SMD18's radii for Br and I and at least 2 Å for each metal. Elements past Kr have def2's scalar-relativistic core potentials, and there is no other relativity, no spin–orbit coupling and no counterpoise correction. The second continuum is C-PCM, with 1.2 times the van der Waals radii (1.32 Å for H, and at least 2.4 Å for metals) and no surface tensions. The values in a vacuum are on the same structures. There most ions with two or more negative charges don't bind their last electrons, which only the basis holds in. CCSD(T) is a composite estimate of its basis limit in a vacuum, with ωB97M-V's solvation energy added: Hartree–Fock in quadruple zeta, MP2's correlation extrapolated from triple and quadruple zeta (both by PySCF), and Psi4's DLPNO-CCSD(T) less its local MP2 in triple zeta, with its normal cut-offs, but for a tight one on pairs and looser ones on triples. The bases are jun-cc-pV(n+d)Z for H, B to F and Al to Cl, cc-pwCVnZ for the d block, and aug-cc-pwCVnZ less its highest diffuse shell for the heavier p block, with core potentials from Cu on. The d block's outer cores and the heavier p block's d shells are correlated, and other cores are frozen. On 14 small reactions of ours, the local approximation was 0.014 eV (0.6% of their mean size) from canonical CCSD(T) on average, and at most 0.04 eV (3%), and bound every complex a little too weakly.", "charges_and_bond_orders": "Charges, Wiberg's bond orders (both in intrinsic atomic orbitals) and frontier levels are ωB97M-V's in SMD. Atoms are numbered by their lines in that point's own structure, and angles are in degrees.", "free_energies": "A free energy adds to each method's energy the zero-point and thermal terms of a rigid rotor and harmonic oscillator, with Grimme's free-rotor entropy for soft modes, at 1 mol/L. Each state is the lowest arrangement that was found for it, with no symmetry number or entropy of conformers, so values are for one bond. Changes of conformer and of hydrogen bonds, the moves of protons away from an intermediate's centre or within the reactants' and products' complexes, and a metal's uptake of water are all taken to be fast.", "barriers_and_rates": "The barrier is the largest rise in free energy along the path, from the separate reactants, their complex, or any intermediate that is reached before that rise's top. B3LYP-D4, with estimated thermal terms, judges which minima off the path are so reached. But where such a minimum seemed deep enough to raise the barrier, and its way in lay within about 30 kJ/mol of that top, ωB97M-V at 25 °C settles it for all methods. Every method's barrier is along the path that is lowest by ωB97M-V, which needn't be its own lowest. Rates are Eyring's, with no tunnelling or recrossing. The continuum is that of pure water at 25 °C at every temperature, which is a rough stand-in for a hot or concentrated bath, and its own entropy is counted in the energy. Bringing molecules together costs a gas's entropy here, so a barrier from the separate reactants probably grows too fast with temperature, by roughly 15 kJ/mol in 100 K, and these rates give no reliable activation energy."}, "known_errors": "These calculations missed their check against measurements, in every method. On 31 measured rates of molecules in water, ωB97M-V's barriers are 13 kJ/mol (17%) off on average, which is over a hundredfold in rate. It orders 49 of 53 clearly different pairs of molecules' rates rightly, but its differences are about as far off as the measured ones are large. Against 19 etch rates of Si, Ge and their compounds, each taken as one site's barrier, it's 27 kJ/mol (30%) off, and orders only 16 of 21 clear pairs rightly, so it doesn't predict selectivities. Its 22 activation energies are 30 kJ/mol (51%) too low on average. No molecule tested an oxidation, fluoride's attack on Si, or any bond of Si or Ge but Si–O, and nothing tested HfO₂, ZrO₂, a low-k film or any III–V compound but AlN. For metals, ωB97M-V's barriers are 15 kJ/mol (29%) too low on average for eight exchanges on dissolved Al and Ga. Against nine etch rates of metals' oxides they are 44 (54%) too low, and order only 8 of 14 clear pairs rightly. Water's own path also runs in such a bath, so a barrier above water's doesn't mean that this etchant slows the step. In our own tests, three new searches in place of the one, with an earlier and less thorough way of following them up, moved 102 barriers by 4 kJ/mol (6%) on average, 13 of them by over 10, and by at most 26. Converging and vibrating the structures again in a triple-zeta basis on every atom moved 21 smaller cases' barriers by 1.2 kJ/mol (1.4%) on average, and by at most 4. The forces leave out the grid's response. Adding it, on a finer grid, moved 34 structures' free energies by 0.3 kJ/mol on average (0.4% of a typical barrier), and by at most 3.", "separate_reactants": {"about": "The zero of every level is the cluster alone at 1 mol/L, and the etchant together with its waters at 1 mol/L, each in the continuum. Its metal has taken up no more water there, so the other levels include any that it then binds. The etchant's waters are arranged as in a further search, for forms with fewer hydrogen bonds, whose softer vibrations lower the free energy. ", "cluster": {"centre": "Ga2", "centre's_charge": 1.08, "centre's_neighbours": [{"atoms": "Ga2–As5", "group": "AsH₂, which leaves", "length_ang": 2.428, "bond_order": 0.95, "charge": -0.14}, {"atoms": "Ga2–O1", "group": "OH", "length_ang": 1.856, "bond_order": 0.68, "charge": -0.94, "hydrogen_bonds_accepted": 0, "angle_from_the_leaving_atom": 122}, {"atoms": "Ga2–O3", "group": "OH₂", "length_ang": 2.097, "bond_order": 0.33, "charge": -0.68, "hydrogen_bonds_accepted": 0, "angle_from_the_leaving_atom": 106}, {"atoms": "Ga2–O4", "group": "OH", "length_ang": 1.854, "bond_order": 0.68, "charge": -0.94, "hydrogen_bonds_accepted": 0, "angle_from_the_leaving_atom": 123}], "highest_filled_eV": -8.891, "lowest_empty_eV": 0.555}, "etchant_with_its_waters": {"molecules": "OH⁻ + 6 H₂O", "highest_filled_eV": -10.06}}, "mechanism": "hydrolysis, in which the metal's uptake of water isn't counted as a step of its own", "lowest_path_found": [{"point": "the reactants' complex", "molecules": "AsGaH₅O₃⁻ + 7 H₂O", "free_energy_at_25_C_kJ_per_mol": {"ωB97M-V": -47.8, "PBE0-D3(BJ)": -52.7, "r²SCAN-D4": -56.4, "LC-ωPBE-D3(BJ)": -43.8, "ωB97M-V in C-PCM": -68.8}, "energy_without_thermal_terms_by_ωB97M-V_kJ_per_mol": -143.8, "centre": "Ga2", "centre's_charge": 1.06, "centre's_neighbours": [{"atoms": "Ga2–As5", "group": "AsH₂, which leaves", "length_ang": 2.442, "bond_order": 0.93, "charge": -0.17}, {"atoms": "Ga2–O1", "group": "OH", "length_ang": 1.901, "bond_order": 0.57, "charge": -0.85, "hydrogen_bonds_accepted": 2, "angle_from_the_leaving_atom": 114}, {"atoms": "Ga2–O3", "group": "OH", "length_ang": 1.893, "bond_order": 0.59, "charge": -0.85, "hydrogen_bonds_accepted": 2, "angle_from_the_leaving_atom": 118}, {"atoms": "Ga2–O6", "group": "OH", "length_ang": 1.9, "bond_order": 0.58, "charge": -0.86, "hydrogen_bonds_accepted": 2, "angle_from_the_leaving_atom": 114}]}, {"point": "held point 1", "what": "No lower saddle was found for this part, in which Ga2–As5 breaks. In its place this is the structure relaxed with Ga2–As5 held apart, from which DFT falls to the bonded side when it's let go.", "force_left_on_that_bond_eV_per_ang": 0.06, "free_energy_at_25_C_kJ_per_mol": {"ωB97M-V": 29.1, "PBE0-D3(BJ)": 21.7, "r²SCAN-D4": 17.1, "LC-ωPBE-D3(BJ)": 31.1, "ωB97M-V in C-PCM": 2.5}, "energy_without_thermal_terms_by_ωB97M-V_kJ_per_mol": -52.3, "centre": "Ga2", "centre's_charge": 1.34, "centre's_neighbours": [{"atoms": "Ga2–As5", "group": "AsH₂, which leaves", "length_ang": 4.008, "bond_order": 0.06, "charge": -0.71}, {"atoms": "Ga2–O1", "group": "OH", "length_ang": 1.858, "bond_order": 0.61, "charge": -0.86, "hydrogen_bonds_accepted": 2, "angle_from_the_leaving_atom": 58}, {"atoms": "Ga2–O3", "group": "OH", "length_ang": 1.853, "bond_order": 0.65, "charge": -0.88, "hydrogen_bonds_accepted": 1, "angle_from_the_leaving_atom": 92}, {"atoms": "Ga2–O6", "group": "OH", "length_ang": 1.854, "bond_order": 0.65, "charge": -0.88, "hydrogen_bonds_accepted": 1, "angle_from_the_leaving_atom": 80}, {"atoms": "Ga2–O7", "group": "OH₂", "length_ang": 1.927, "bond_order": 0.49, "charge": -0.73, "hydrogen_bonds_accepted": 0, "angle_from_the_leaving_atom": 162}], "other_imaginary_modes_counted_as_real_per_cm": ["6i"]}, {"point": "intermediate 1", "what": "an intermediate with the bond broken, and no new group other than water on the metal", "molecules": "GaH₅O₄ + AsH₂⁻ + 6 H₂O", "free_energy_at_25_C_kJ_per_mol": {"ωB97M-V": 26.9, "PBE0-D3(BJ)": 22.1, "r²SCAN-D4": 16.0, "LC-ωPBE-D3(BJ)": 28.9, "ωB97M-V in C-PCM": 9.3}, "energy_without_thermal_terms_by_ωB97M-V_kJ_per_mol": -54.7, "centre": "Ga2", "centre's_charge": 1.36, "centre's_neighbours": [{"atoms": "Ga2–As5", "group": "AsH₂, which leaves", "length_ang": 4.149, "bond_order": 0.04, "charge": -0.63}, {"atoms": "Ga2–O1", "group": "OH", "length_ang": 1.845, "bond_order": 0.67, "charge": -0.88, "hydrogen_bonds_accepted": 1, "angle_from_the_leaving_atom": 79}, {"atoms": "Ga2–O3", "group": "OH", "length_ang": 1.853, "bond_order": 0.64, "charge": -0.86, "hydrogen_bonds_accepted": 2, "angle_from_the_leaving_atom": 148}, {"atoms": "Ga2–O4", "group": "OH₂", "length_ang": 1.931, "bond_order": 0.47, "charge": -0.73, "hydrogen_bonds_accepted": 0, "angle_from_the_leaving_atom": 48}, {"atoms": "Ga2–O7", "group": "OH", "length_ang": 1.859, "bond_order": 0.63, "charge": -0.84, "hydrogen_bonds_accepted": 2, "angle_from_the_leaving_atom": 87}]}, {"point": "saddle 1", "what": "Between the two ends of its descents, H16 moves from O4 to As5.", "unstable_mode_per_cm": "1135i", "that_mode_mostly_changes": ["O4–H16", "As5–H16"], "free_energy_at_25_C_kJ_per_mol": {"ωB97M-V": 28.4, "PBE0-D3(BJ)": 21.4, "r²SCAN-D4": 10.7, "LC-ωPBE-D3(BJ)": 28.4, "ωB97M-V in C-PCM": 9.6}, "energy_without_thermal_terms_by_ωB97M-V_kJ_per_mol": -44.8, "centre": "Ga2", "centre's_charge": 1.35, "centre's_neighbours": [{"atoms": "Ga2–As5", "group": "AsH₂, which leaves", "length_ang": 4.071, "bond_order": 0, "charge": -0.45}, {"atoms": "Ga2–O1", "group": "OH", "length_ang": 1.852, "bond_order": 0.66, "charge": -0.89, "hydrogen_bonds_accepted": 1, "angle_from_the_leaving_atom": 80}, {"atoms": "Ga2–O3", "group": "OH", "length_ang": 1.86, "bond_order": 0.63, "charge": -0.86, "hydrogen_bonds_accepted": 2, "angle_from_the_leaving_atom": 148}, {"atoms": "Ga2–O4", "group": "OH₂", "length_ang": 1.899, "bond_order": 0.52, "charge": -0.78, "hydrogen_bonds_accepted": 0, "angle_from_the_leaving_atom": 46}, {"atoms": "Ga2–O7", "group": "OH", "length_ang": 1.866, "bond_order": 0.62, "charge": -0.84, "hydrogen_bonds_accepted": 2, "angle_from_the_leaving_atom": 88}], "other_changing_bonds": [{"atoms": "O4–H16", "length_ang": 1.206, "bond_order": 0.43}, {"atoms": "As5–H16", "length_ang": 1.869, "bond_order": 0.48}]}, {"point": "the products' complex", "molecules": "GaH₄O₄⁻ + AsH₃ + 6 H₂O", "free_energy_at_25_C_kJ_per_mol": {"ωB97M-V": -44.5, "PBE0-D3(BJ)": -35.6, "r²SCAN-D4": -45.4, "LC-ωPBE-D3(BJ)": -41.2, "ωB97M-V in C-PCM": -57.1}, "energy_without_thermal_terms_by_ωB97M-V_kJ_per_mol": -121.2, "centre": "Ga2", "centre's_charge": 1.34, "centre's_neighbours": [{"atoms": "Ga2–As5", "group": "AsH₃, which leaves", "length_ang": 4.49, "bond_order": 0, "charge": 0.12}, {"atoms": "Ga2–O1", "group": "OH", "length_ang": 1.864, "bond_order": 0.65, "charge": -0.9, "hydrogen_bonds_accepted": 1}, {"atoms": "Ga2–O3", "group": "OH", "length_ang": 1.863, "bond_order": 0.65, "charge": -0.9, "hydrogen_bonds_accepted": 1}, {"atoms": "Ga2–O4", "group": "OH", "length_ang": 1.875, "bond_order": 0.59, "charge": -0.86, "hydrogen_bonds_accepted": 2}, {"atoms": "Ga2–O7", "group": "OH", "length_ang": 1.867, "bond_order": 0.6, "charge": -0.85, "hydrogen_bonds_accepted": 2}]}], "barrier": {"at_25_C_kJ_per_mol": {"ωB97M-V": 76.9, "PBE0-D3(BJ)": 74.9, "r²SCAN-D4": 73.4, "LC-ωPBE-D3(BJ)": 74.9, "ωB97M-V in C-PCM": 78.3}, "range_over_the_methods_kJ_per_mol": 4.9, "that_range_as_percent_of_ωB97M-V's_barrier": 6, "by_ωB97M-V_it_runs": "from the reactants' complex to held point 1", "its_parts_by_ωB97M-V_kJ_per_mol": {"energy_in_a_vacuum": 80.7, "the_continuum": 10.8, "zero_point_energy": -10.2, "thermal_enthalpy": 0.7, "minus_T_times_entropy": -5.1}, "the_same_rise_by_the_structures'_B3LYP-D4_kJ_per_mol": 88.1}, "rates": [{"celsius": 25, "barrier_by_ωB97M-V_kJ_per_mol": 76.9, "log10_of_the_rate_per_second_with_1_mol_per_L_of_etchant": {"ωB97M-V": -0.7, "PBE0-D3(BJ)": -0.3, "r²SCAN-D4": -0.1, "LC-ωPBE-D3(BJ)": -0.3, "ωB97M-V in C-PCM": -0.9}}, {"celsius": 80, "barrier_by_ωB97M-V_kJ_per_mol": 76.1, "log10_of_the_rate_per_second_with_1_mol_per_L_of_etchant": {"ωB97M-V": 1.6, "PBE0-D3(BJ)": 2.0, "r²SCAN-D4": 2.1, "LC-ωPBE-D3(BJ)": 1.9, "ωB97M-V in C-PCM": 1.4}}], "net_reaction": {"about": "That bond's reaction with the neutral reagent, between separate molecules in the continuum with no explicit water, each at 1 mol/L but for water, which is pure. Against eight measured equilibria, ωB97M-V's net reactions are 28 kJ/mol (109%) too favourable for the four in which HF replaces a borate's OH, and 6 (47%) off on average for the rest.", "smiles": "O + [OH][Ga]([OH])(<-[OH2])[AsH2] >> [AsH3] + [OH][Ga]([OH])([OH])<-[OH2]", "free_energy_at_25_C_kJ_per_mol": {"ωB97M-V": -3.9, "PBE0-D3(BJ)": 5.7, "r²SCAN-D4": -3.4, "LC-ωPBE-D3(BJ)": -3.9, "CCSD(T)": -2.5, "ωB97M-V in C-PCM": -4.3}, "energy_without_thermal_terms_by_ωB97M-V_kJ_per_mol": 14.1}, "starts_in_the_search": 9602, "doubts": ["Some of these results are doubtful; see the notes after them."], "series": ["Ga(OH)₂(H₂O) bound to an element of group V, in which what changes is the group that leaves", "M(OH)₂(H₂O)–AsH₂, in which what changes is the element M", "Ga(OH)₂(H₂O)–AsH₂ with each etchant"], "structures_ang": {"the separate cluster": ["O 1.204 1.830 0.206", "Ga 0.105 0.478 -0.433", "O -0.895 -0.061 1.330", "O -1.271 1.436 -1.225", "As 0.986 -1.588 -1.354", "H 2.050 1.479 0.519", "H -0.441 -0.756 1.840", "H -1.039 0.674 1.952", "H -1.886 0.853 -1.692", "H 1.527 -2.030 0.004", "H -0.340 -2.316 -1.146"], "the reactants' complex": ["O -0.295 -1.269 1.378", "Ga -0.058 -1.558 -0.486", "O 1.010 -0.063 -0.940", "O -1.347 1.117 2.175", "As 0.772 -3.788 -1.034", "O -1.725 -1.143 -1.299", "O -0.411 2.231 -1.338", "O 0.575 2.946 1.228", "O 1.906 -0.983 2.876", "O -1.371 0.369 -3.552", "O -2.764 1.149 -0.237", "O 2.551 1.010 1.022", "H -0.849 -1.965 1.762", "H 1.532 -0.251 -1.734", "H -0.943 0.249 1.914", "H -0.671 1.788 1.925", "H 2.154 -3.503 -0.449", "H 1.200 -3.374 -2.440", "H -2.298 -1.921 -1.367", "H -1.298 1.973 -0.996", "H 0.124 1.401 -1.225", "H 1.340 2.321 1.240", "H 0.230 2.859 0.311", "H 2.467 -1.763 2.753", "H 1.092 -1.160 2.327", "H -1.523 -0.245 -2.790", "H -1.037 1.171 -3.113", "H -2.375 1.168 0.668", "H -2.472 0.276 -0.603", "H 2.440 0.358 1.751", "H 2.044 0.599 0.274"], "held point 1": ["O -0.146 -1.048 0.853", "Ga -0.047 -0.343 -0.863", "O -1.563 -0.580 -1.902", "O -2.019 0.139 2.376", "As 0.243 -4.276 -0.153", "O 1.544 -0.716 -1.737", "O -0.013 1.570 -0.631", "O 2.133 2.148 0.699", "O 1.692 0.093 2.467", "O -3.671 0.996 -1.364", "O -2.199 2.227 0.595", "O 3.654 0.844 -1.176", "H -0.070 -2.038 0.762", "H -1.783 -1.521 -1.983", "H -1.335 -0.361 1.853", "H -1.585 0.353 3.216", "H 1.435 -3.794 -0.994", "H -0.740 -3.961 -1.290", "H 1.764 -1.655 -1.623", "H 0.805 1.873 -0.101", "H -0.846 1.902 -0.142", "H 2.780 1.771 0.052", "H 2.056 1.452 1.399", "H 2.459 -0.495 2.543", "H 1.046 -0.397 1.887", "H -4.390 0.448 -1.017", "H -2.933 0.358 -1.571", "H -2.181 1.549 1.316", "H -2.834 1.856 -0.068", "H 2.893 0.250 -1.428", "H 3.853 1.355 -1.975"], "intermediate 1": ["O 1.674 1.704 -1.227", "Ga 0.700 0.231 -0.690", "O -0.041 -0.690 -2.117", "O -0.907 0.886 0.155", "As 0.112 2.815 2.502", "O 1.093 -3.548 0.365", "O 1.571 -0.882 0.517", "O -1.310 -2.812 -0.850", "O -1.437 1.293 -3.512", "O -0.145 3.464 -2.213", "O 0.126 -0.979 2.847", "O -2.126 -1.177 1.209", "H 2.165 2.091 -0.486", "H 0.634 -1.069 -2.701", "H 0.985 -3.852 1.278", "H -0.655 1.521 0.945", "H 1.547 2.294 2.347", "H -0.150 1.886 3.697", "H 1.329 -2.587 0.443", "H 0.703 -0.950 2.043", "H 2.490 -0.614 0.671", "H -0.518 -3.210 -0.422", "H -0.925 -2.079 -1.389", "H -1.044 2.090 -3.094", "H -0.977 0.548 -3.063", "H -0.687 3.751 -1.463", "H 0.550 2.879 -1.812", "H -1.414 -1.264 1.886", "H 0.016 -0.037 3.075", "H -1.895 -1.838 0.507", "H -1.462 0.134 0.553"], "saddle 1": ["O 1.664 1.686 -1.236", "Ga 0.651 0.240 -0.675", "O -0.056 -0.688 -2.123", "O -0.900 0.918 0.186", "As 0.031 2.798 2.430", "O 1.087 -3.546 0.343", "O 1.564 -0.885 0.501", "O -1.327 -2.804 -0.852", "O -1.403 1.303 -3.545", "O -0.112 3.470 -2.234", "O 0.192 -1.010 2.857", "O -2.129 -1.237 1.292", "H 2.176 2.064 -0.505", "H 0.634 -1.071 -2.686", "H 0.982 -3.850 1.257", "H -0.584 1.646 1.093", "H 1.470 2.277 2.374", "H -0.314 1.899 3.623", "H 1.318 -2.583 0.419", "H 0.748 -0.956 2.039", "H 2.494 -0.633 0.606", "H -0.532 -3.207 -0.433", "H -0.944 -2.069 -1.389", "H -1.011 2.099 -3.123", "H -0.957 0.555 -3.087", "H -0.661 3.762 -1.491", "H 0.569 2.873 -1.824", "H -1.379 -1.300 1.927", "H 0.070 -0.078 3.110", "H -1.895 -1.857 0.559", "H -1.445 0.184 0.588"], "the products' complex": ["O 1.870 2.121 -0.769", "Ga 1.097 0.793 0.286", "O 2.294 -0.190 1.321", "O -0.182 1.692 1.321", "As 1.387 -3.667 -0.145", "O -0.172 0.384 -3.346", "O 0.165 -0.454 -0.744", "O -2.480 -0.479 -0.400", "O -2.206 2.345 -0.381", "O -0.256 3.018 -2.293", "O 0.580 -1.755 2.865", "O -1.780 -0.259 2.354", "H 2.564 1.766 -1.344", "H 2.845 0.384 1.873", "H -0.023 -0.005 -2.451", "H 0.603 -4.638 0.727", "H 1.881 -4.756 -1.089", "H 2.629 -3.722 0.733", "H -0.242 1.343 -3.146", "H -0.276 -1.303 2.698", "H 0.518 -1.356 -0.624", "H -2.892 -1.121 -0.997", "H -1.498 -0.532 -0.575", "H -1.495 2.216 0.297", "H -2.501 1.426 -0.547", "H 0.546 2.770 -1.770", "H -1.001 2.828 -1.677", "H -2.191 -0.522 1.505", "H 1.232 -1.223 2.351", "H -1.220 0.513 2.087", "H 0.203 2.385 1.877"]}, "notes_on_the_results": {"doubts": ["The highest point of the climb is held point 1, and no saddle, so the barrier is only a rough one."]}, "run_times": ["search by a learned potential (OrbMol-v2) plus a model of solvation (31 atoms): 757 s on 32 vCPUs (Intel Xeon).", "convergence of saddles, with the descents to their ends, by B3LYP-D4 in C-PCM water, in PySCF, 2 runs (31 atoms): 942 to 1,542 s each on 16 vCPUs (AMD EPYC).", "relaxation of the lowest candidates by B3LYP-D4 in C-PCM water, in PySCF, 3 runs (31 atoms): 474 to 1,160 s each on 16 vCPUs (AMD EPYC, Intel Xeon).", "search by a learned potential (OrbMol-v2) plus a model of solvation, 5 runs (11 to 31 atoms): 94 to 1,574 s each on 16 vCPUs (AMD EPYC).", "vibrations by B3LYP-D4 in C-PCM water, in PySCF, 5 runs (31 atoms): 719 to 1,024 s each on 32 vCPUs (AMD EPYC).", "def2-TZVPD single points in PySCF, in four functionals in SMD water, and in ωB97M-V also in C-PCM and a vacuum, 5 runs (31 atoms): 702 to 1,193 s each on 8 vCPUs (AMD EPYC).", "relaxation of the lowest candidates by B3LYP-D4 in C-PCM water, in PySCF, 5 runs (3 to 20 atoms): 17 to 267 s each on 4 vCPUs (AMD EPYC).", "vibrations by B3LYP-D4 in C-PCM water, in PySCF, 4 runs (3 to 11 atoms): 7 to 272 s each on 4 vCPUs (AMD EPYC).", "vibrations by B3LYP-D4 in C-PCM water, in PySCF (20 atoms): 323 s on 16 vCPUs (AMD EPYC).", "search by a learned potential (OrbMol-v2) plus a model of solvation, 3 runs (3 to 10 atoms): 10 to 220 s each on 4 vCPUs (AMD EPYC).", "def2-TZVPD single points in PySCF, in four functionals in SMD water, and in ωB97M-V also in C-PCM and a vacuum, 5 runs (3 to 20 atoms): 18 to 290 s each on 4 vCPUs (AMD EPYC)."]}